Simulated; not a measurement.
{"formula": "Ba2PdBi6", "space_group": "P-3m1", "property": "plasma frequency and Fermi velocity", "method": {"name": "r²SCAN+rVV10", "program": "The DFT code and BoltzTraP2 26.3.1", "known_error": "In our tests on 28 metals, its plasma frequencies missed the measured ones by 13% in the median and were mostly too high, most of all in the magnets Fe and FeSn, at 1.7 and 2.6 times the measured."}, "notes": ["BoltzTraP2 interpolated the bands from 677 irreducible k-points. The sums over the Fermi surface are at 300 K, without spin–orbit coupling. The plasma frequency is Drude's, unscreened. All electrons are taken to have one mean free path λ, which isn't calculated. Correlations that make electrons heavier are left out."], "values": {"plasma_frequency_eV": 3.65, "rms_fermi_velocity_1e5_m_per_s": 4.47, "resistivity_times_mean_free_path_1e-16_ohm_m2": 19.0, "lowest_plasma_frequency_eV": 2.96, "highest_plasma_frequency_eV": 3.95, "resistivity_times_mean_free_path_along_best_axis_1e-16_ohm_m2": 16.2, "resistivity_times_mean_free_path_along_worst_axis_1e-16_ohm_m2": 29.3}, "structure": {"cell": {"a": 7.237, "c": 6.314}, "sites": [["Ba", "2d", "1/3", "2/3", 0.213], ["Pd", "1a", 0, 0, 0], ["Bi", "6i", 0.174, 0.826, 0.7095]], "relaxed_in": "r²SCAN+rVV10", "starting_structure": "a calculated one from the Alexandria database"}, "ground_state": {"method": "r²SCAN+rVV10", "program": "dft", "energy_above_hull_meV_per_atom": 78, "magnetic_order": "none"}, "notes_on_the_results": {"notes": ["The plasma frequency is 3.95 eV in the ab plane and 2.96 along c, with a root mean square of 3.65. On their own k-mesh, these sums have 0.81 states per eV and atom at the Fermi level.", "The resistivity times λ is 16.2 × 10⁻¹⁶ Ω m² in the ab plane and 29.3 along c, with a harmonic mean of 19.0."]}, "run_times": {"this_property": ["r²SCAN+rVV10 single point with band energies, 7 runs (9 atoms, 180 k-points): from 8 s (bands at 51 k-points) to 26 s (bands at 677 k-points) on 16 vCPUs, summing to 2.1 min.", "BoltzTraP2, band interpolation and Boltzmann transport, 4 runs (9 atoms, 7 bands): from 10 s (51 irreducible k-points) to 17 s (677 irreducible k-points) on 4 vCPUs (AMD EPYC), summing to 53 s.", "Together these used 37 vCPU-minutes."]}}